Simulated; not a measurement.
{"material": "amorphous In₇₉Ga₂₁ oxide", "family": "amorphous oxide semiconductors", "design": {"base": "In", "second": "Ga", "second_percent": 21, "third": null, "third_percent": 0, "fourth": null, "fourth_percent": 0}, "nominal_atomic_percent": {"Ga": 8.4, "In": 31.6, "O": 60.0}, "method": "One cell of this glass, which learned potentials quenched from the melt and DFT then relaxed. One cell's values scatter about the glass's. Springs kept the hot anions from pairing. So fast a quench leaves more disorder than a real glass has, and the composition may really crystallise or unmix. VASP then calculated the cells in r²SCAN+rVV10 at one k-point, without spin. A learned potential proposes how the ions follow a strain or a field, and directions in which it slides are pinned. That can leave one cell's modulus a fifth too high. The moduli are Voigt's averages, an upper bound. Neighbours are counted within 1.32 times the cation's usual distance to its three nearest anions, and their means are over the cations. The mean bond length averages each kind of bond's median. The formation energy is from the elements' crystals and molecules, with no correction. The electrons' responses are plain r²SCAN's. The spectrum is of independent electrons on a finer mesh, with the empty bands raised by HSE06's shift. Tauc's line is fitted where α is 30,000 to 200,000 per cm, and no gap is given where it ends well below the cells' lowest transitions. The index is at 633 nm, from ε∞ in a finite field, with that spectrum's dispersion.", "check_against_measurements": {"summary": "Against measurements on dense films and bulk glasses of oxides and oxynitrides, this method's mean error, and its root-mean-square error in a change, were: density 1% low and 5% (45 cases); Young's modulus 18% low and 21% (29 cases); index 1% high and 3% (34 cases); dielectric constant κ 3% low and 37% (76 cases); Tauc gap 13% low and 23% (31 cases, and 1 with no value). Over amorphous materials of all sorts, they were 1% high and 2% for 50 bond lengths, and 1% high and 13% for 53 coordination numbers. No formation energy or thermal conductivity was compared.", "properties": {"density": {"bar": "met", "least_change_taken_as_resolved": "12%"}, "Young's modulus": {"bar": "missed, with an error in a change of 21% (23% among films), against a bar of 11% and 64% for predicting no change", "least_change_taken_as_resolved": "26%"}, "refractive index": {"bar": "missed, with an error in a change of 4.1% among films, against a bar of 3.5% and 19% for predicting no change", "least_change_taken_as_resolved": "7%"}, "dielectric constant κ": {"bar": "missed, with an error in a change of 37% (45% among films), against a bar of 15% and 90% for predicting no change", "least_change_taken_as_resolved": "57%"}, "mean bond length": {"bar": "missed, with an error in a change of 2.7% among films, against a bar of 2% and 22% for predicting no change", "least_change_taken_as_resolved": "4%"}, "mean coordination number": {"bar": "missed, with an error in a change of 13% (15% among films), against a bar of 10% and 69% for predicting no change", "least_change_taken_as_resolved": "17%"}}}, "atoms_in_the_cell": {"Ga": 8, "In": 32, "O": 60}, "density_g_per_cm3": 6.694, "youngs_modulus_gpa": 111.607, "mean_coordination": 5.55, "mean_bond_length_angstrom": 2.12, "formation_energy_ev_per_atom": -1.835, "bulk_modulus_gpa": 112.552, "shear_modulus_gpa": 41.809, "failures": [], "structure_from_the_learned_potential": {"cubic_cell_side_angstrom": 10.899, "positions_angstrom": {"Ga": [[2.388, 2.93, 4.591], [0.9, 7.795, 10.367], [2.703, 9.99, 8.611], [4.362, 5.512, 4.523], [9.234, 0.126, 4.159], [7.785, 2.023, 6.445], [0.225, 6.443, 2.737], [9.699, 6.766, 7.588]], "In": [[4.175, 8.654, 6.28], [1.025, 5.222, 6.135], [9.736, 3.444, 4.353], [0.823, 4.812, 9.311], [0.78, 1.611, 6.953], [3.085, 8.14, 3.187], [6.278, 3.487, 3.421], [0.708, 9.025, 6.488], [5.553, 0.783, 8.657], [8.961, 3.324, 8.697], [8.917, 8.766, 1.871], [4.404, 0.871, 5.529], [3.694, 1.679, 2.239], [6.758, 5.737, 7.102], [0.509, 10.456, 0.694], [2.747, 2.212, 10.007], [5.694, 3.911, 10.283], [4.032, 3.925, 7.192], [6.045, 6.694, 1.395], [7.717, 8.923, 6.444], [4.165, 9.808, 0.456], [3.147, 4.966, 1.35], [0.725, 2.877, 1.463], [8.679, 6.536, 4.081], [8.623, 4.011, 1.386], [7.497, 0.902, 0.506], [1.239, 10.489, 3.754], [3.673, 6.646, 9.141], [9.491, 10.626, 8.629], [6.618, 8.624, 9.341], [8.91, 6.369, 10.532], [6.169, 9.659, 3.139]], "O": [[7.432, 10.183, 8.124], [4.725, 2.39, 4.03], [5.986, 7.919, 7.204], [2.439, 5.192, 7.888], [2.22, 9.653, 2.026], [2.974, 2.261, 6.34], [10.641, 5.341, 4.239], [9.792, 5.85, 1.572], [9.909, 2.717, 2.4], [4.622, 5.724, 0.107], [10.751, 10.886, 5.371], [2.826, 4.692, 5.16], [2.293, 3.443, 2.756], [10.157, 7.896, 3.4], [4.487, 2.689, 8.849], [8.469, 1.802, 4.723], [0.607, 3.045, 5.413], [5.226, 5.262, 8.463], [8.031, 4.559, 3.62], [10.341, 4.824, 7.619], [10.554, 8.498, 0.637], [1.735, 3.949, 0.087], [1.092, 2.633, 8.746], [7.598, 7.959, 0.214], [7.07, 2.623, 1.675], [4.615, 8.39, 9.821], [4.237, 7.277, 4.7], [8.05, 6.619, 8.608], [1.782, 1.225, 0.869], [7.216, 5.184, 0.379], [6.115, 1.424, 6.699], [0.209, 7.058, 6.386], [8.289, 6.834, 6.055], [2.562, 1.115, 4.013], [5.507, 4.682, 5.702], [7.92, 9.84, 4.654], [4.081, 10.56, 7.333], [4.807, 8.326, 1.936], [3.583, 0.28, 9.808], [4.989, 5.156, 2.81], [9.584, 0.326, 10.589], [9.745, 4.174, 10.382], [9.663, 8.881, 7.483], [7.299, 7.62, 2.911], [7.835, 3.797, 6.994], [1.744, 9.392, 10.158], [7.211, 2.388, 9.724], [2.03, 6.436, 2.509], [4.182, 3.003, 0.667], [4.94, 9.933, 4.75], [1.023, 10.644, 7.868], [7.803, 10.492, 2.12], [4.988, 0.156, 1.919], [10.613, 6.82, 9.328], [6.166, 10.57, 10.357], [9.362, 1.56, 7.521], [10.375, 10.719, 2.673], [2.058, 6.42, 10.467], [2.149, 9.042, 4.951], [2.676, 8.263, 7.752]]}}, "structure_relaxed_by_dft": {"cubic_cell_side_angstrom": 10.88, "positions_angstrom": {"Ga": [[2.377, 2.915, 4.58], [0.907, 7.782, 10.349], [2.699, 9.974, 8.596], [4.36, 5.494, 4.502], [9.199, 0.144, 4.118], [7.761, 2.005, 6.437], [0.249, 6.433, 2.736], [9.685, 6.751, 7.564]], "In": [[4.165, 8.632, 6.28], [1.022, 5.207, 6.125], [9.697, 3.455, 4.377], [0.824, 4.799, 9.3], [0.768, 1.609, 6.945], [3.097, 8.128, 3.194], [6.279, 3.471, 3.462], [0.69, 9.016, 6.469], [5.54, 0.79, 8.65], [8.955, 3.324, 8.678], [8.904, 8.769, 1.864], [4.379, 0.856, 5.516], [3.693, 1.675, 2.229], [6.753, 5.718, 7.076], [0.501, 10.457, 0.681], [2.741, 2.211, 9.995], [5.692, 3.907, 10.256], [4.03, 3.902, 7.167], [6.042, 6.682, 1.383], [7.687, 8.91, 6.428], [4.107, 9.781, 0.473], [3.156, 4.957, 1.344], [0.714, 2.884, 1.468], [8.686, 6.546, 4.071], [8.605, 4.003, 1.401], [7.462, 0.913, 0.52], [1.226, 10.458, 3.734], [3.672, 6.633, 9.119], [9.46, 10.602, 8.624], [6.591, 8.627, 9.333], [8.905, 6.364, 10.514], [6.16, 9.637, 3.134]], "O": [[7.405, 10.19, 8.095], [4.706, 2.379, 4.029], [5.97, 7.894, 7.212], [2.435, 5.171, 7.879], [2.222, 9.622, 2.01], [2.949, 2.238, 6.338], [10.628, 5.339, 4.237], [9.796, 5.842, 1.562], [9.894, 2.716, 2.43], [4.625, 5.714, 0.088], [10.723, 10.875, 5.349], [2.83, 4.681, 5.165], [2.284, 3.445, 2.75], [10.17, 7.911, 3.384], [4.476, 2.687, 8.834], [8.416, 1.807, 4.695], [0.594, 3.04, 5.405], [5.219, 5.247, 8.424], [8.018, 4.573, 3.606], [10.328, 4.805, 7.597], [10.507, 8.507, 0.589], [1.737, 3.942, 0.09], [1.072, 2.615, 8.744], [7.589, 7.953, 0.204], [7.05, 2.621, 1.694], [4.591, 8.378, 9.817], [4.251, 7.262, 4.706], [8.042, 6.572, 8.593], [1.776, 1.23, 0.878], [7.214, 5.177, 0.376], [6.072, 1.448, 6.69], [0.218, 7.05, 6.356], [8.272, 6.831, 6.038], [2.553, 1.095, 3.999], [5.524, 4.644, 5.664], [7.911, 9.813, 4.638], [4.078, 10.533, 7.326], [4.804, 8.305, 1.939], [3.58, 0.289, 9.798], [4.987, 5.141, 2.787], [9.55, 0.34, 10.576], [9.737, 4.151, 10.378], [9.632, 8.858, 7.478], [7.297, 7.61, 2.898], [7.846, 3.795, 6.955], [1.758, 9.385, 10.159], [7.203, 2.39, 9.703], [2.058, 6.42, 2.519], [4.189, 2.993, 0.661], [4.957, 9.905, 4.762], [1.017, 10.621, 7.853], [7.797, 10.499, 2.137], [4.983, 0.145, 1.92], [10.61, 6.795, 9.302], [6.154, 10.552, 10.348], [9.346, 1.55, 7.506], [10.358, 10.716, 2.638], [2.072, 6.41, 10.471], [2.156, 9.032, 4.95], [2.663, 8.233, 7.746]]}}, "run_times": ["melt and quench on the learned potential PET-MAD-S 1.6, 4 runs (100 atoms): 2,100 to 4,160 s each on 16 vCPUs (AMD EPYC, Intel Xeon).", "r²SCAN+rVV10 relaxation in VASP, 6 runs (100 atoms): 2,645 to 6,999 s each on 16 vCPUs (AMD EPYC, Intel Xeon).", "r²SCAN response to a field in VASP, 4 runs (100 atoms): 1,971 to 5,122 s each on 16 vCPUs (AMD EPYC).", "r²SCAN+rVV10 force constants in VASP, 4 runs (100 atoms): 1,336 to 2,499 s each on 16 vCPUs (AMD EPYC).", "r²SCAN+rVV10 elastic constants in VASP, 6 runs (100 atoms): 1,823 to 3,270 s each on 16 vCPUs (AMD EPYC, Intel Xeon).", "HSE06 levels in VASP, 4 runs (100 atoms): 212 to 392 s each on 16 vCPUs (AMD EPYC, Intel Xeon).", "r²SCAN optical spectrum in VASP, 4 runs (100 atoms): 1,193 to 2,923 s each on 16 vCPUs (AMD EPYC, Intel Xeon).", "melt and quench on the learned potential PET-MAD-S 1.6 (with VASP's single points, to correct its pressure), 2 runs (100 atoms): 2,698 to 4,990 s each on 16 vCPUs (AMD EPYC)."]}